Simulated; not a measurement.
{"formula": "Li2Mn3O7", "space_group": "P-1", "property": "refractive index and optical absorption", "method": {"name": "r²SCAN+U by independent particles, moved to HSE06's gap, without excitons, local fields, phonons or spin–orbit coupling", "program": "dft", "known_error": "We have no test on magnets, and in our tests on 54 other crystals with direct gaps over 1.2 eV, it missed the refractive index measured below the gap by 3% on average."}, "notes": ["In a magnet one shift for all transitions is crude, and those within an ion's own shell, which colour many such crystals, are missing.", "The onsets share the error of HSE06's gap. In our tests on 44 magnetic insulators of 3d metals, HSE06 missed the measured gap, mostly an edge of absorption, by 0.7 eV on average, and was usually too wide.", "Coordinates of k are in the reciprocal axes of the conventional cell.", "The remaining notes are on the crystal's structure and ground state.", "In our tests on oxides, the gap in r²SCAN with a U missed measured ones by 0.5 eV on average, and was about as often too wide as too narrow.", "r²SCAN+U can choose the wrong magnetic order, or give one to a crystal that really has none."], "caution": "The crystal's structure or ground state is in some doubt; see the notes after the results.", "structure": {"cell": {"a": 5.913, "b": 6.406, "c": 7.513, "alpha": 104.05, "beta": 111.72, "gamma": 104.92}, "sites": [["Li", "2i", 0.2216, 0.2224, 0.0687], ["Li", "2i", 0.2194, 0.3475, 0.5323], ["Mn", "2i", 0.1423, 0.6421, 0.2218], ["Mn", "2i", 0.2828, 0.7765, 0.9219], ["Mn", "2i", 0.4197, 0.9208, 0.641], ["O", "2i", 0.0764, 0.3604, 0.2566], ["O", "2i", 0.0831, 0.7884, 0.4308], ["O", "2i", 0.2107, 0.9122, 0.1433], ["O", "2i", 0.2147, 0.5072, 0.9907], ["O", "2i", 0.3483, 0.0528, 0.8619], ["O", "2i", 0.3967, 0.6747, 0.7301], ["O", "2i", 0.4963, 0.2034, 0.5746]], "relaxed_in": "r²SCAN+U (U = 1.7 eV on Mn)", "starting_structure": "a calculated one from the Materials Project"}, "values": {"refractive_index_at_long_wavelengths": 2.26, "electronic_permittivity": 5.11, "refractive_index_at_589_nm": 2.36, "refractive_index_at_589_nm_by_polarisation": {"at 36° from a": 2.13, "at 43° from c": 2.46, "at 47° from c": 2.48}, "birefringence_at_long_wavelengths": 0.303, "birefringence_at_589_nm": 0.348, "abbe_number": 16, "onset_of_direct_absorption_at_1_per_μm_eV": 3.6, "onset_above_band_gap_eV": 0.16, "onset_of_direct_absorption_at_10_per_μm_eV": 4.15, "direct_absorption_at_589_nm_per_μm": 0, "efficiency_of_an_ideal_solar_cell_0.5_μm_thick_by_direct_absorption_percent": 0.8}, "ground_state": {"method": "r²SCAN+U", "program": "dft", "energy_above_hull_meV_per_atom": 18, "magnetic_order": "ferromagnetic", "kind_of_order_is_decided_in_this_method": false}, "notes_on_the_results": {"notes": ["Every transition is moved up by 1.36 eV, which makes the least direct gap 3.46 eV, as in HSE06. That is also its band gap, to within 0.02 eV.", "The transition across r²SCAN+U's least direct gap, at a point near k = (−0.48, 0.04, 0.35), is forbidden or nearly so: its Kane energy 2|p|²/m is under 0.01 eV. The first transition at that point whose mean Kane energy is 1 eV or more lies 1.61 eV higher.", "Some polarisation reaches 1 per μm at 3.55 eV, and at 3.78 eV all of them do, a spread of 0.23 eV. The first polarisation lies at 30° from b and the last at 28° from a, 77° apart.", "Up to 10 eV, the mean ε₂, smoothed by 0.1 eV, has a peak of 9.2 at 5.3 eV.", "The remaining notes are on the crystal's structure and ground state.", "The magnetic order is undecided, since the lowest states are too close to rank with confidence.", "The gap depends on the order: in r²SCAN+U and on the same k-points, another state, with opposed spins and no net moment, has a gap that is 0.21 eV wider."]}, "run_times": {"this_property": ["HSE06 single point with band energies (24 atoms, 36 k-points, bands at 12 k-points, spin-polarised): 47 s on 16 vCPUs (AMD EPYC).", "r²SCAN+U single point with independent-particle optics (24 atoms, 240 k-points, 191 bands, k·p interpolation between the k-points, spin-polarised): 5.0 min on 16 vCPUs (Intel Xeon).", "r²SCAN+U single point with independent-particle optics (24 atoms, 240 k-points, 1 k-point for the optics, 62 empty bands, spin-polarised): 2.9 min on 16 vCPUs (Intel Xeon).", "Together these used 2.3 vCPU-hours."]}}